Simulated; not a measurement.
{"material": "amorphous In₀.₅Ta₀.₅O₁.₇₁N₀.₁₉ on 4H-SiC", "family": "amorphous insulators on GaN and silicon carbide", "design": {"channel": "4H-SiC", "host": "In", "guest": "Ta", "share": 0.5, "nitrogen": 0.1}, "what": "one cell of amorphous In₀.₅Ta₀.₅O₁.₇₁N₀.₁₉", "formula": "In18Ta18N6O63", "method": "Quenched from the melt with the learned potential PET-MAD, which also gave the vibrations, and relaxed with its cell in r²SCAN (our DFT code). The gap with vibrations is from one snapshot, so its difference from the gap at rest is noisy. A gap is at Γ. It passes over one filled level for every 20 anions, and up to as many empty ones that are spread over fewer than ten atoms. The optical permittivity is from r²SCAN in VASP.", "check_against_measurements": {"summary": "Barriers for holes were compared with 18 photoemission values from three groups, mostly of simple oxides on GaN. A change of insulator within one group's values was 0.63 eV off, against 1.03 eV for predicting no change, but among the metal oxides alone it was hardly better than predicting no change. Barriers for electrons failed the same check (1.6 eV off, no better than no change), and oxynitrides, the interface's own dipole and the other properties are unchecked.", "properties": {"barrier for holes": {"bar": "missed, with an error in a change of 0.63 eV, where 0.5 was allowed and predicting no change gives 1.03", "least_change_taken_as_resolved": "0.65 eV"}}, "failed": {"barrier for electrons": "an error in a change of 1.63 eV, against a bar of 0.50 and 1.60 for predicting no change"}}, "caveats": ["By our own rule, a cell is partly crystallised if its cations' strongest Bragg peak is over half a perfect crystal's. Glassy ones have 0.15 to 0.4 of it, and some lie between.", "The hybrid's gaps of these glasses can miss those of real films by about 2 eV either way. Silica's is 9.9 eV against a measured 8.9 (Afanas'ev and Stesmans, 2000), and MgO's barriers on GaN are 2.3 eV for holes and 0.1 for electrons, against a measured 1.2 and 2.8 (Supardan and colleagues, 2019)."], "caution": "Some of these results are doubtful; see the notes after them.", "quench_ps": 14.7, "partly_crystallised": false, "density_g_cm3": 7.077, "optical_permittivity_zz": 4.254, "gap_ev": {"r2scan": 2.88, "hse06": 3.837, "dielectric_dependent_pbe0": 4.445, "dielectric_dependent_pbe0_with_vibrations": 4.301}, "cations": {"In": {"anions_around": 5.222, "median_bond_angstrom": 2.142}, "Ta": {"anions_around": 5.667, "median_bond_angstrom": 1.988}}, "largest_force_left_ev_angstrom": 0.046, "structure_from_learned_potential": {"lattice_angstrom": [[11.486, 0.0, 0.0], [0.0, 11.486, 0.0], [0.0, 0.0, 11.486]], "sites_fractional": [["O", 0.5153, 0.2438, 0.5607], ["O", 0.2396, 0.4387, 0.2259], ["O", 0.6973, 0.0691, 0.2717], ["O", 0.0955, 0.0902, 0.3256], ["O", 0.8017, 0.2104, 0.0801], ["O", 0.216, 0.9383, 0.8658], ["Ta", 0.3368, 0.3526, 0.3249], ["Ta", 0.3008, 0.6981, 0.6883], ["Ta", 0.6382, 0.389, 0.913], ["O", 0.7227, 0.4194, 0.7484], ["Ta", 0.6396, 0.2711, 0.6734], ["O", 0.437, 0.8494, 0.0443], ["N", 0.1546, 0.3358, 0.7836], ["Ta", 0.8484, 0.4781, 0.6448], ["Ta", 0.3681, 0.9989, 0.8006], ["O", 0.4768, 0.0377, 0.4545], ["In", 0.1347, 0.8935, 0.548], ["O", 0.9838, 0.9374, 0.2018], ["O", 0.9887, 0.8378, 0.4689], ["O", 0.2389, 0.1046, 0.1276], ["In", 0.7109, 0.1429, 0.4351], ["In", 0.3788, 0.2084, 0.0653], ["In", 0.8847, 0.3569, 0.1363], ["O", 0.4976, 0.8832, 0.2878], ["N", 0.39, 0.7086, 0.3341], ["O", 0.2826, 0.7777, 0.5251], ["In", 0.2467, 0.62, 0.258], ["O", 0.6339, 0.8251, 0.1301], ["O", 0.2795, 0.1183, 0.6993], ["N", 0.3327, 0.6597, 0.1016], ["In", 0.028, 0.4819, 0.3596], ["O", 0.7961, 0.4953, 0.2342], ["O", 0.6854, 0.117, 0.6204], ["O", 0.2797, 0.9985, 0.5107], ["Ta", 0.0119, 0.3815, 0.8629], ["O", 0.4718, 0.0458, 0.6722], ["In", 0.6371, 0.2075, 0.1722], ["N", 0.0064, 0.7579, 0.9134], ["O", 0.3659, 0.1342, 0.9022], ["In", 0.4777, 0.6169, 0.4667], ["O", 0.0738, 0.6412, 0.3005], ["O", 0.7644, 0.4488, 0.005], ["O", 0.0218, 0.3884, 0.0217], ["Ta", 0.0532, 0.887, 0.8113], ["Ta", 0.7457, 0.4449, 0.3846], ["In", 0.0924, 0.1669, 0.7191], ["In", 0.9155, 0.8743, 0.0421], ["O", 0.8757, 0.5167, 0.468], ["O", 0.5268, 0.0777, 0.0926], ["O", 0.9126, 0.8251, 0.7231], ["Ta", 0.0144, 0.1996, 0.4089], ["O", 0.1818, 0.4273, 0.4419], ["In", 0.6819, 0.8935, 0.3014], ["Ta", 0.4742, 0.7416, 0.1797], ["O", 0.2557, 0.9071, 0.3021], ["O", 0.518, 0.3308, 0.7757], ["O", 0.5205, 0.9633, 0.8699], ["O", 0.7472, 0.3526, 0.5512], ["N", 0.9561, 0.3249, 0.3095], ["O", 0.5684, 0.2979, 0.0274], ["O", 0.4399, 0.2777, 0.2213], ["O", 0.1556, 0.8681, 0.087], ["Ta", 0.3813, 0.8838, 0.4189], ["In", 0.3746, 0.5313, 0.9819], ["O", 0.7618, 0.6924, 0.9217], ["O", 0.4301, 0.6182, 0.6359], ["O", 0.694, 0.2177, 0.83], ["O", 0.6803, 0.2974, 0.3327], ["O", 0.1436, 0.7878, 0.7043], ["O", 0.9971, 0.4098, 0.6166], ["In", 0.9498, 0.7786, 0.2997], ["Ta", 0.8845, 0.6841, 0.8215], ["O", 0.5103, 0.8248, 0.5203], ["O", 0.0506, 0.0032, 0.6777], ["O", 0.968, 0.0042, 0.9094], ["O", 0.7834, 0.7646, 0.3779], ["O", 0.8171, 0.64, 0.6511], ["O", 0.4241, 0.4534, 0.4047], ["Ta", 0.1716, 0.4056, 0.6064], ["O", 0.7096, 0.9557, 0.476], ["O", 0.7469, 0.9704, 0.9923], ["In", 0.2686, 0.787, 0.9791], ["O", 0.1011, 0.2313, 0.547], ["Ta", 0.5815, 0.947, 0.0191], ["O", 0.2018, 0.5563, 0.6514], ["O", 0.3737, 0.8425, 0.7399], ["O", 0.9371, 0.2397, 0.8236], ["O", 0.314, 0.3198, 0.6166], ["O", 0.8657, 0.7334, 0.1432], ["Ta", 0.5946, 0.9494, 0.5972], ["In", 0.7371, 0.6186, 0.0922], ["Ta", 0.1572, 0.9872, 0.1996], ["In", 0.8262, 0.8101, 0.5551], ["O", 0.6391, 0.5485, 0.4311], ["In", 0.3404, 0.2921, 0.8031], ["O", 0.5729, 0.6147, 0.1676], ["O", 0.3046, 0.2137, 0.4124], ["O", 0.5445, 0.5181, 0.9234], ["O", 0.8875, 0.1265, 0.4638], ["O", 0.3288, 0.3621, 0.9709], ["In", 0.8234, 0.1241, 0.92], ["O", 0.6856, 0.8567, 0.6835], ["Ta", 0.3733, 0.1469, 0.5463], ["N", 0.9327, 0.5183, 0.8031], ["O", 0.2966, 0.6522, 0.8547]]}, "structure_after_r2scan": {"lattice_angstrom": [[11.303, 0.152, -0.038], [0.152, 11.375, -0.09], [-0.038, -0.09, 11.711]], "sites_fractional": [["O", 0.525, 0.2382, 0.5487], ["O", 0.2287, 0.4464, 0.2392], ["O", 0.684, 0.0804, 0.2809], ["O", 0.0878, 0.0663, 0.3475], ["O", 0.8029, 0.2075, 0.0816], ["O", 0.2175, 0.9329, 0.8641], ["Ta", 0.3327, 0.3539, 0.3311], ["Ta", 0.3053, 0.6959, 0.6924], ["Ta", 0.6436, 0.3855, 0.9171], ["O", 0.7274, 0.4127, 0.7509], ["Ta", 0.6391, 0.2717, 0.677], ["O", 0.4387, 0.8501, 0.0459], ["N", 0.1544, 0.3342, 0.783], ["Ta", 0.8446, 0.4748, 0.6415], ["Ta", 0.3673, 0.9977, 0.7994], ["O", 0.4809, 0.0342, 0.4603], ["In", 0.1352, 0.8912, 0.5439], ["O", 0.9735, 0.9429, 0.2052], ["O", 0.9868, 0.8347, 0.4677], ["O", 0.2266, 0.1087, 0.1407], ["In", 0.6848, 0.1575, 0.4424], ["In", 0.368, 0.2064, 0.0693], ["In", 0.8946, 0.3497, 0.1371], ["O", 0.4966, 0.8865, 0.2866], ["N", 0.3991, 0.706, 0.3302], ["O", 0.2868, 0.7735, 0.5196], ["In", 0.2479, 0.6314, 0.2556], ["O", 0.6388, 0.8283, 0.1342], ["O", 0.2727, 0.109, 0.6986], ["N", 0.3324, 0.6643, 0.1011], ["In", 0.0406, 0.4771, 0.347], ["O", 0.8089, 0.4968, 0.2341], ["O", 0.6903, 0.1155, 0.6355], ["O", 0.2792, 0.9988, 0.5051], ["Ta", 0.0079, 0.3821, 0.8623], ["O", 0.4734, 0.0521, 0.6761], ["In", 0.6352, 0.2135, 0.1723], ["N", 0.0068, 0.7557, 0.9029], ["O", 0.3552, 0.1331, 0.906], ["In", 0.4761, 0.618, 0.4687], ["O", 0.0756, 0.6445, 0.3068], ["O", 0.7706, 0.4469, 0.0051], ["O", 0.0234, 0.3901, 0.0173], ["Ta", 0.0501, 0.8858, 0.8033], ["Ta", 0.7479, 0.4533, 0.3788], ["In", 0.0858, 0.1659, 0.7176], ["In", 0.9311, 0.8706, 0.0411], ["O", 0.8844, 0.5027, 0.4667], ["O", 0.528, 0.0804, 0.0874], ["O", 0.9104, 0.8256, 0.7177], ["Ta", 0.0113, 0.1961, 0.4123], ["O", 0.1832, 0.4189, 0.4499], ["In", 0.681, 0.9044, 0.3046], ["Ta", 0.48, 0.7434, 0.179], ["O", 0.2539, 0.8974, 0.297], ["O", 0.5125, 0.3283, 0.7707], ["O", 0.52, 0.9602, 0.871], ["O", 0.7351, 0.3622, 0.5516], ["N", 0.9792, 0.3147, 0.2981], ["O", 0.5675, 0.3064, 0.0316], ["O", 0.4327, 0.2784, 0.2213], ["O", 0.14, 0.873, 0.0848], ["Ta", 0.3843, 0.8804, 0.4186], ["In", 0.3806, 0.5337, 0.9832], ["O", 0.7578, 0.6971, 0.9216], ["O", 0.4356, 0.6136, 0.6357], ["O", 0.6903, 0.2208, 0.8389], ["O", 0.6787, 0.3099, 0.3281], ["O", 0.1468, 0.7859, 0.697], ["O", 0.9963, 0.4029, 0.6262], ["In", 0.9473, 0.781, 0.2985], ["Ta", 0.8764, 0.6872, 0.8168], ["O", 0.5158, 0.8222, 0.5164], ["O", 0.0467, 0.0004, 0.673], ["O", 0.9722, 0.0049, 0.9051], ["O", 0.7804, 0.7666, 0.3728], ["O", 0.8131, 0.6383, 0.6464], ["O", 0.4283, 0.4496, 0.4075], ["Ta", 0.1715, 0.402, 0.6107], ["O", 0.7123, 0.9623, 0.4801], ["O", 0.7513, 0.9675, 0.9918], ["In", 0.2653, 0.7918, 0.9824], ["O", 0.1006, 0.2248, 0.5484], ["Ta", 0.5847, 0.9451, 0.0177], ["O", 0.2059, 0.5525, 0.6547], ["O", 0.3782, 0.8446, 0.729], ["O", 0.9342, 0.2392, 0.8245], ["O", 0.3175, 0.3097, 0.621], ["O", 0.8828, 0.7272, 0.1378], ["Ta", 0.5966, 0.9515, 0.598], ["In", 0.7479, 0.6205, 0.089], ["Ta", 0.1494, 0.9868, 0.2073], ["In", 0.8255, 0.8061, 0.5501], ["O", 0.6441, 0.5659, 0.4224], ["In", 0.3376, 0.2922, 0.8118], ["O", 0.5786, 0.6132, 0.1558], ["O", 0.3073, 0.212, 0.4137], ["O", 0.5458, 0.5173, 0.9133], ["O", 0.8693, 0.1526, 0.4608], ["O", 0.3262, 0.3651, 0.9772], ["In", 0.8232, 0.1223, 0.9215], ["O", 0.685, 0.8501, 0.6797], ["Ta", 0.3696, 0.1456, 0.5498], ["N", 0.9279, 0.5214, 0.802], ["O", 0.304, 0.6571, 0.8536]]}, "notes_on_the_results": {"known_limit": "Against 12 measured cases on GaN and SiC, ten of this method's conduction edges were within about 0.8 eV, as often high as low. MgO's was about 3 eV too low, and that of an oxide of Al and Ti 1.5 eV too high. So a change in the barrier for electrons between insulators was no better than predicting none. "}, "run_times": ["r²SCAN and HSE06 on the channel's crystal in our DFT code (8 atoms): 8 s on 16 vCPUs (Intel Xeon).", "melt, quench and vibrations of the glass with PET-MAD, 6 runs (105 atoms): 2,092 to 3,277 s each on 4 vCPUs (AMD EPYC).", "r²SCAN relaxation of the glass in our DFT code, 6 runs (105 atoms): 277 to 630 s each on 16 vCPUs (AMD EPYC, Intel Xeon).", "levels of the glass in our DFT code, once with HSE06 and twice with dielectric-dependent PBE0, 6 runs (105 atoms): 252 to 620 s each on 16 vCPUs (AMD EPYC, Intel Xeon).", "melt and quench of the insulator on the channel with PET-MAD, 10 runs (278 atoms): 960 to 1,869 s each on 16 vCPUs (AMD EPYC, Intel Xeon).", "r²SCAN relaxation of the stack in our DFT code, 10 runs (374 atoms): 170 to 599 s each on 16 vCPUs (AMD EPYC, Intel Xeon)."]}